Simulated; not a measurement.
{"formula": "BaPb3", "space_group": "R-3m", "property": "electric field gradients and quadrupole couplings", "method": {"name": "r²SCAN", "program": "dft", "known_error": "In our tests on 74 crystals, 83 quadrupole couplings of various elements lay typically 10% from the measured ones, and within 25% four times in five, though small ones can be far off."}, "notes": ["Spin–orbit coupling is left out, which can move the gradients at and beside Pb. In our tests it moved some heavy elements' by next to nothing, and Bi's in Bi₂Se₃ by over half.", "The remaining notes are on the crystal's structure and ground state.", "A real form can lie above another if it is made at high pressure or temperature. DFT can also misrank two forms, as r²SCAN puts rutile above anatase, and hcp Co above bcc."], "caution": "Some of these results are doubtful; see the notes after them.", "structure": {"cell": {"a": 7.429, "c": 25.802}, "sites": [["Ba", "3a", 0, 0, 0], ["Ba", "6c", 0, 0, 0.2162], ["Pb", "9e", 0.5, 0, 0], ["Pb", "18h", 0.143, 0.857, 0.5569]], "relaxed_in": "r²SCAN", "starting_structure": "a calculated one from the Materials Project"}, "values": {"sites": null}, "ground_state": {"method": "r²SCAN", "program": "dft", "energy_above_hull_meV_per_atom": 7, "magnetic_order": "none"}, "notes_on_the_results": {"notes": ["The gradients are for atoms at rest. Vzz is the tensor's principal value of largest size, in 10²¹ V/m², and η its asymmetry. C_Q is the size of eQVzz/h, for ¹³⁷Ba, which has spin 3/2 and Q = +236 mb (Stone, IAEA, INDC(NDS)-0833, 2021). A site's number counts its element's sites in the structure's order. None is given as a value, since a gradient at Ba didn't settle.", "At Ba1, Vzz = +4.74 along c and η = 0, so ¹³⁷Ba has C_Q = 27.1 MHz and its NQR line at 13.5 MHz.", "The gradient at Ba2 didn't settle, since its Vzz of about +0.26 changes by 0.16 on a coarser mesh of k-points.", "Vzz at other sites: Pb1 +35.0, Pb2 +12.7.", "At another element's site that isn't called unsure, a coarser mesh of k-points may change the gradient by up to a quarter, or by 0.04 × 10²¹ V/m² where it is small.", "The remaining notes are on the crystal's structure and ground state.", "The crystal lies 7 meV per atom above another structure of this formula, one from OQMD in space group P4mm."]}, "run_times": {"this_property": ["r²SCAN single point with electric field gradients (12 atoms, 675 k-points): 17 s on 16 vCPUs (AMD EPYC).", "r²SCAN single point with electric field gradients (12 atoms, 245 k-points): 26 s on 4 vCPUs (AMD EPYC).", "Together these used 6.3 vCPU-minutes."]}}